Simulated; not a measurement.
{"formula": "NaGaTe2", "space_group": "I4/mcm", "property": "band gap", "method": {"name": "HSE06, without phonons or spin–orbit coupling, but for the values that name the coupling", "program": "dft"}, "notes": ["HSE06's band edges were sought on its k-mesh, at points where the ground state's bands lie at or near their edges, and where its own levels pointed to a narrower gap. So a place that symmetry doesn't fix is usually taken from those bands, and is only rough.", "The change that spin–orbit coupling makes to the gap is from HSE06 made self-consistent with it.", "In our tests on 16 gaps under 4 eV, HSE06 with the coupling was 0.2 eV narrower than measured on average, and it can be 1 eV narrower in an ionic crystal.", "Coordinates of k are in the reciprocal axes of the conventional cell."], "values": {"band_gap_eV": 0.86, "gap_type": "indirect", "valence_top_at": "near k = (0.25, 0.25, 0)", "conduction_bottom_at": "zone-boundary point k = (1, 0, 0)", "least_direct_gap_eV": 1.04, "least_direct_gap_at": "zone-boundary point k = (1, 0, 0)", "band_gap_with_spin_orbit_eV": 0.76, "least_direct_gap_with_spin_orbit_eV": 1.05}, "structure": {"cell": {"a": 8.159, "c": 6.807}, "sites": [["Na", "4a", 0, 0, 0.25], ["Ga", "4b", 0, 0.5, 0.25], ["Te", "8h", 0.1755, 0.6755, 0]], "relaxed_in": "r²SCAN+rVV10", "starting_structure": "a calculated one from the Materials Project"}, "ground_state": {"method": "r²SCAN+rVV10", "program": "dft", "energy_above_hull_meV_per_atom": 0, "band_gap_eV": 0.48, "band_gap_with_spin_orbit_eV": 0.4, "magnetic_order": "none"}, "notes_on_the_results": {"notes": ["The remaining notes are on the crystal's structure and ground state.", "An estimate puts this formula's other structure higher. It rests on a stored DFT result in the DFT code's r²SCAN, shifted by a fit to the scale of the DFT code's r²SCAN+rVV10. Only the shift depends on a structure that a learned potential relaxed."], "on_the_method": {"known_error": "In our tests on 27 semiconductors to which it gave under 1 eV, HSE06 missed the measured gap by 0.2 eV on average."}}, "run_times": {"this_property": ["HSE06 single point with band energies, 3 runs (8 atoms): from 12 s to 31 s (both of those: 4×4×4 k-mesh, bands at 1 k-point) on 16 vCPUs (AMD EPYC), summing to 56 s.", "HSE06+SOC single point with band energies (8 atoms, 3×3×3 k-mesh, bands at 2 k-points): 45 s on 16 vCPUs (AMD EPYC).", "Together these used 27 vCPU-minutes."]}}